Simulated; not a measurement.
{"formula": "K2PtCl6", "space_group": "Fm-3m", "property": "quasiparticle band gap", "method": {"name": "G₀W₀ from r²SCAN, without phonons or spin–orbit coupling, but for the values that name the coupling", "program": "dft", "known_error": "In our tests on nine compounds of Fe, Co, Ni, Ru or Pt without moments, whose gaps are under 3 eV, G₀W₀ from r²SCAN missed the measured gap by 0.25 eV on average, and was usually too wide."}, "notes": ["For the gap with spin–orbit coupling, each band edge is moved as the coupling moves it in r²SCAN.", "Excitons absorb light below this gap: in our calculations on halides by 0.1 eV in a network with a narrow gap, as in PbI₂, and by 0.5 to 2.3 eV where the gap is wide or the complexes are separate, as in NaCl, LiF and Cs₂TiBr₆.", "The DFT code gives the quasiparticle levels, and our own scripts extrapolate them in plane waves and k-points and interpolate them onto a denser mesh of k-points."], "caution": "Some of these results are doubtful; see the notes after them.", "values": {"band_gap_eV": 4.18, "gap_type": "direct, or nearly so", "valence_top_at": "X", "conduction_bottom_at": "X", "least_direct_gap_eV": 4.18, "numerical_error_eV": 0.12, "quasiparticle_weight_at_valence_top": 0.77, "quasiparticle_weight_at_conduction_bottom": 0.79, "gap_between_the_same_states_in_r²SCAN_eV": 1.97, "gap_between_the_same_states_with_bare_exchange_eV": 10.3, "band_gap_with_spin_orbit_eV": 4.05, "least_direct_gap_with_spin_orbit_eV": 4.05}, "structure": {"cell": {"a": 9.661}, "sites": [["K", "8c", 0.25, 0.25, 0.25], ["Pt", "4a", 0, 0, 0], ["Cl", "24e", 0.2407, 0, 0]], "relaxed_in": "r²SCAN+rVV10", "starting_structure": "a measured one from the Crystallography Open Database"}, "ground_state": {"method": "r²SCAN+rVV10", "program": "dft", "energy_above_hull_meV_per_atom": 0, "band_gap_eV": 1.95, "band_gap_with_spin_orbit_eV": 1.82, "magnetic_order": "none"}, "notes_on_the_results": {"notes": ["G₀W₀ starts from r²SCAN without rVV10, whose gap on this structure is 1.97 eV.", "Other k-points, in another valley or along a flat band, lie so near an edge in energy that whether the gap is direct is too close to tell. Taken at face value, the valence band is about as high at W as at X.", "On 27 k-points, with the screening and the empty bands cut off at 100 eV, G₀W₀'s gap is an unconverged 4.12 eV. Extrapolating the mesh, from 8 and 27 points, changes that by +0.01 eV. Extrapolating the basis, by runs with harder PAW files and cutoffs of up to 260 eV on a coarser mesh, and by a remainder that is fitted to higher cutoffs in small cells, changes it by +0.04 eV. The numerical error is about ±0.12 eV, mostly from carrying the basis's effect from the coarser mesh to the edge states.", "G₀W₀ more than doubles r²SCAN's gap, so it depends more than usual on that start. In our tests on 14 such crystals, a start from HSE06 gave 0.1 to 1.3 eV more, with a median of 0.45.", "The remaining notes are on the crystal's structure and ground state.", "An estimate puts this formula's other structure higher. It rests on a stored DFT result in the DFT code's r²SCAN, shifted by a fit to the scale of the DFT code's r²SCAN+rVV10. Only the shift depends on a structure that a learned potential relaxed."]}, "run_times": {"this_property": ["G₀W₀@r²SCAN quasiparticle energies with their ground state, 6 runs (9 atoms): from 9 s (4 k-points, 551 bands, 100 eV screening cutoff) to 66 s (4 k-points, 2,185 bands, 260 eV screening cutoff) on 4 vCPUs, summing to 2.3 min.", "r²SCAN+rVV10 single point with band energies (9 atoms, 4×4×4 k-mesh, bands at 3 k-points): 5 s on 4 vCPUs (AMD EPYC).", "r²SCAN single point, 2 runs (9 atoms): 4 s (4×4×4 k-mesh) and 6 s (6×6×6 k-mesh) on 4 vCPUs (AMD EPYC).", "r²SCAN single point with band energies, 2 runs (9 atoms, 4×4×4 k-mesh): 5 s (bands at 20 k-points) and 6 s (bands at 3 k-points) on 4 vCPUs (AMD EPYC).", "r²SCAN+SOC single point with band energies (9 atoms, 4×4×4 k-mesh, with a search for the band edges over many further k-points): 8 s on 16 vCPUs (AMD EPYC).", "Together these used 13 vCPU-minutes."]}}